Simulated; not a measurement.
{"material": "amorphous Ge₂₇As₂₀Te₅₃", "family": "selector and phase-change alloys", "design": {"base": "Te", "second": "Ge", "second_percent": 27, "third": "As", "third_percent": 20, "fourth": null, "fourth_percent": 0}, "nominal_atomic_percent": {"As": 20.0, "Ge": 27.0, "Te": 53.0}, "method": "One cell of this glass, which learned potentials quenched from the melt and DFT then relaxed. One cell's values scatter about the glass's. The melts were cooled under a load, which was chosen to bring six trial glasses near their measured densities. So fast a quench leaves more disorder than a real glass has, and the composition may really crystallise or unmix. VASP then calculated the cells in r²SCAN+rVV10 at one k-point, without spin. A cell counts as relaxed if no force is over 0.15 eV/Å. A learned potential proposes how the ions follow a strain or a field, and directions in which it slides are pinned. That can leave one cell's modulus a fifth too high. The moduli are Voigt's averages, an upper bound. Neighbours are counted within 0.4 Å of the sum of their covalent radii but not across four-membered rings, and their means are over the atoms. The mean bond length averages each kind of bond's median. The formation energy is from the elements' crystals and molecules, whose runs had their own cutoff and k-meshes, with no correction. The electrons' responses are plain r²SCAN's. The spectrum is of independent electrons on a finer mesh, with the empty bands raised by HSE06's shift. Tauc's line is fitted where α is 100,000 to 400,000 per cm. The index is at 1550 nm, from that spectrum alone. The index leaves out the defects' absorption, below the Tauc gap or under 0.25 eV in r²SCAN. A nearly gapless cell's index can be a fifth from the others'.", "check_against_measurements": {"summary": "Against measurements on chalcogenide films and glasses, this method's mean error, and its root-mean-square error in a change, were: density 3% low and 4% (32 cases, and 1 with no value); Young's modulus 14% low and 20% (32 cases); index 7% high and 11% (18 cases); dielectric constant κ 4% high and 24% (8 cases, and 2 with no value); Tauc gap 22% low and 29% (27 cases). Over amorphous materials of all sorts, they were 1% high and 2% for 50 bond lengths, and 1% high and 13% for 53 coordination numbers. Between like materials the Tauc gap did no better than predicting no change. There were too few cases to judge dielectric constant κ. No formation energy or thermal conductivity was compared.", "properties": {"density": {"bar": "met", "least_change_taken_as_resolved": "10%"}, "Young's modulus": {"bar": "missed, with an error in a change of 20%, against a bar of 13% and 44% for predicting no change", "least_change_taken_as_resolved": "22%"}, "refractive index": {"bar": "missed, with an error in a change of 11%, against a bar of 3.5% and 22% for predicting no change", "least_change_taken_as_resolved": "13%"}, "mean bond length": {"bar": "missed, with an error in a change of 2.7% among films, against a bar of 2% and 22% for predicting no change", "least_change_taken_as_resolved": "4%"}, "mean coordination number": {"bar": "missed, with an error in a change of 13% (15% among films), against a bar of 10% and 69% for predicting no change", "least_change_taken_as_resolved": "17%"}}, "failed": {"Tauc gap, between like materials": "an error in a change of 29%, against a bar of 9% and 24% for predicting no change"}}, "atoms_in_the_cell": {"As": 20, "Ge": 27, "Te": 53}, "density_g_per_cm3": 5.409, "youngs_modulus_gpa": 25.84, "mean_coordination": 2.74, "mean_bond_length_angstrom": 2.63, "formation_energy_ev_per_atom": 0.069, "static_dielectric_constant": 27.985, "refractive_index": 4.623, "tauc_gap_ev": 0.468, "bulk_modulus_gpa": 19.678, "shear_modulus_gpa": 10.085, "electronic_dielectric_constant": 16.377, "hse06_gap_between_levels_at_gamma_ev": 0.612, "failures": [], "structure_from_the_learned_potential": {"cubic_cell_side_angstrom": 14.565, "positions_angstrom": {"As": [[5.576, 10.67, 9.456], [9.217, 10.263, 9.593], [4.223, 7.55, 10.715], [1.891, 12.763, 9.232], [12.705, 0.438, 4.117], [5.982, 10.884, 0.095], [5.397, 11.812, 7.27], [10.269, 1.934, 2.522], [12.92, 13.13, 2.452], [7.892, 8.465, 8.516], [11.542, 13.579, 5.713], [8.706, 2.782, 0.857], [0.289, 14.407, 1.418], [5.728, 7.083, 6.004], [13.591, 6.131, 7.6], [1.515, 4.962, 12.345], [2.286, 13.038, 4.433], [1.384, 3.836, 0.023], [7.877, 13.905, 4.75], [7.47, 11.779, 10.559]], "Ge": [[2.323, 5.598, 1.585], [3.793, 11.955, 10.616], [12.776, 14.282, 12.627], [4.867, 2.683, 12.832], [9.595, 10.056, 1.149], [6.196, 4.972, 7.246], [10.541, 6.045, 3.033], [7.333, 13.308, 7.096], [10.563, 4.813, 13.463], [7.348, 1.783, 4.596], [11.392, 9.73, 4.086], [2.228, 0.555, 12.29], [13.083, 1.448, 0.582], [0.251, 4.55, 4.411], [3.565, 6.335, 12.803], [9.433, 7.316, 6.935], [1.2, 9.151, 10.034], [8.177, 6.626, 10.286], [0.473, 0.315, 4.95], [5.917, 13.122, 3.375], [9.4, 14.389, 9.55], [1.301, 1.434, 7.124], [12.962, 14.338, 8.755], [0.762, 9.904, 1.931], [7.446, 10.53, 12.667], [2.376, 5.16, 5.433], [12.816, 7.03, 11.363]], "Te": [[2.438, 12.066, 1.87], [3.128, 1.793, 0.084], [7.106, 0.79, 8.628], [2.538, 3.778, 7.6], [10.496, 2.057, 10.759], [4.744, 10.806, 3.776], [14.41, 6.74, 13.399], [0.287, 12.955, 13.718], [9.553, 3.204, 4.718], [3.153, 7.574, 5.886], [9.896, 11.061, 13.336], [6.722, 10.188, 5.711], [13.499, 10.669, 0.023], [6.863, 8.003, 12.309], [3.942, 4.357, 3.428], [11.937, 8.017, 6.689], [0.07, 1.593, 9.441], [5.367, 2.678, 6.079], [9.899, 11.756, 3.052], [6.542, 2.098, 2.09], [4.593, 13.522, 12.561], [2.584, 10.098, 12.071], [12.201, 12.76, 10.65], [12.245, 3.527, 1.885], [10.975, 0.996, 7.547], [6.942, 1.192, 12.483], [3.256, 7.762, 0.44], [11.018, 14.471, 14.511], [7.252, 8.986, 1.393], [13.875, 2.117, 12.72], [13.914, 11.103, 3.969], [8.818, 5.478, 0.971], [1.137, 2.356, 3.286], [1.845, 6.707, 9.638], [8.853, 4.826, 7.587], [5.644, 4.973, 13.695], [13.696, 12.604, 6.973], [10.469, 7.331, 12.435], [3.994, 0.325, 3.72], [13.203, 9.348, 10.266], [2.035, 10.456, 7.928], [9.532, 11.806, 7.493], [5.623, 5.332, 9.844], [12.617, 4.991, 9.735], [3.317, 2.537, 10.804], [3.248, 14.265, 7.583], [8.811, 7.752, 4.39], [12.949, 4.041, 6.097], [8.512, 3.677, 11.802], [0.08, 6.472, 2.706], [11.563, 8.336, 1.656], [6.283, 6.026, 3.689], [6.882, 13.211, 0.944]]}}, "structure_relaxed_by_dft": {"cubic_cell_side_angstrom": 14.641, "positions_angstrom": {"As": [[5.522, 10.741, 9.479], [9.193, 10.333, 9.576], [4.321, 7.556, 10.807], [1.927, 12.906, 9.316], [12.809, 0.265, 4.023], [5.992, 10.949, 14.586], [5.313, 11.873, 7.254], [10.305, 1.93, 2.555], [12.966, 13.015, 2.412], [7.879, 8.521, 8.5], [11.616, 13.63, 5.739], [8.782, 2.83, 0.855], [0.247, 14.434, 1.447], [5.634, 7.16, 6.097], [13.629, 6.18, 7.731], [1.551, 4.957, 12.456], [2.176, 13.085, 4.335], [1.38, 3.895, 0.064], [7.893, 13.897, 4.731], [7.447, 11.86, 10.531]], "Ge": [[2.346, 5.632, 1.669], [3.812, 12.08, 10.686], [12.813, 14.296, 12.738], [4.851, 2.715, 12.99], [9.675, 10.188, 1.057], [5.815, 4.944, 7.321], [10.623, 6.144, 3.077], [7.299, 13.352, 7.102], [10.615, 4.872, 13.544], [7.36, 1.717, 4.589], [11.419, 9.802, 4.123], [2.144, 0.662, 12.26], [13.141, 1.406, 0.592], [0.311, 4.54, 4.523], [3.592, 6.353, 12.908], [9.401, 7.342, 6.914], [1.276, 9.229, 10.158], [8.317, 6.684, 10.262], [0.468, 0.236, 5.022], [5.937, 13.077, 3.357], [9.547, 14.43, 9.565], [1.483, 1.603, 7.052], [13.179, 14.424, 8.779], [0.763, 9.868, 1.827], [7.51, 10.572, 12.635], [2.424, 5.294, 5.51], [12.884, 7.041, 11.471]], "Te": [[2.481, 11.983, 1.803], [3.072, 1.79, 0.09], [7.277, 0.82, 8.611], [2.891, 4.133, 7.739], [10.474, 2.037, 10.959], [4.79, 10.747, 3.759], [14.375, 6.611, 13.558], [0.299, 13.035, 13.8], [9.538, 3.182, 4.769], [3.12, 7.78, 5.681], [9.963, 11.221, 13.317], [6.728, 10.225, 5.714], [13.621, 10.682, 14.553], [6.974, 8.031, 12.323], [3.983, 4.348, 3.511], [11.966, 7.966, 6.699], [0.216, 1.596, 9.459], [5.33, 2.547, 6.083], [9.986, 11.861, 3.005], [6.612, 2.097, 2.054], [4.618, 13.651, 12.628], [2.62, 10.252, 12.205], [12.417, 12.811, 10.664], [12.304, 3.497, 1.934], [11.142, 0.976, 7.567], [6.889, 1.235, 12.449], [3.262, 7.792, 0.456], [11.042, 14.502, 0.016], [7.313, 9.146, 1.331], [13.869, 2.079, 12.769], [13.998, 11.019, 3.987], [8.893, 5.512, 1.01], [1.19, 2.356, 3.404], [1.964, 6.797, 9.621], [8.679, 4.897, 7.527], [5.631, 4.993, 13.902], [13.725, 12.581, 6.991], [10.599, 7.435, 12.642], [4.013, 0.218, 3.734], [13.319, 9.307, 10.258], [2.048, 10.572, 8.039], [9.552, 11.9, 7.494], [5.748, 5.395, 10.035], [12.542, 5.031, 9.821], [3.31, 2.713, 10.927], [3.406, 14.463, 7.833], [8.837, 7.836, 4.343], [13.122, 4.042, 6.262], [8.499, 3.743, 11.854], [0.053, 6.463, 2.791], [11.603, 8.415, 1.678], [6.265, 6.088, 3.776], [6.91, 13.237, 0.902]]}}, "run_times": ["melt and quench on a learned NEP in LAMMPS, and an anneal on PET-MAD-S 1.6, 6 runs (100 atoms): 1,000 to 1,031 s each on 4 vCPUs (AMD EPYC).", "r²SCAN+rVV10 relaxation in VASP, 6 runs (100 atoms): 686 to 1,293 s each on 16 vCPUs (AMD EPYC, Intel Xeon).", "r²SCAN response to a field in VASP, 4 runs (100 atoms): 1,810 to 5,411 s each on 16 vCPUs (AMD EPYC, Intel Xeon).", "r²SCAN+rVV10 force constants in VASP, 4 runs (100 atoms): 479 to 985 s each on 16 vCPUs (AMD EPYC, Intel Xeon).", "r²SCAN+rVV10 elastic constants in VASP, 6 runs (100 atoms): 703 to 1,953 s each on 16 vCPUs (AMD EPYC, Intel Xeon).", "HSE06 levels in VASP, 4 runs (100 atoms): 159 to 347 s each on 16 vCPUs (AMD EPYC, Intel Xeon).", "r²SCAN optical spectrum in VASP, 4 runs (100 atoms): 376 to 577 s each on 16 vCPUs (AMD EPYC, Intel Xeon)."]}